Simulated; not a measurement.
{"formula": "W11MoO36", "space_group": "Pmmm", "property": "surface energy and band edges", "of": {"face": "(0 1 6)", "terminations": ["8 O, with W7MoO8 at 0.53 Å beneath it as cut", "W4O12, with 8 O at 1.32 Å beneath it as cut"]}, "method": {"name": "r²SCAN on a slab", "program": "dft"}, "notes": ["The cut breaks 7.7 W–O (1.90 Å) and 0.5 Mo–O (1.90 Å) bonds per nm², for the two new faces together.", "The slab's two sides differ, so its energy and stress are their means, and any pair of numbers is in the order of the terminations.", "The slab is bare and stoichiometric. A learned potential (PET-OMat) chose its cut.", "The values leave out spin–orbit coupling."], "caution": "Some of these results are doubtful; see the notes after them.", "values": {"mean_surface_energy_J_per_m2": null, "ionisation_energy_eV": null, "electron_affinity_eV": null}, "structure": {"cell": {"a": 3.796, "b": 7.382, "c": 25.565}, "sites": [["W", "1a", 0, 0, 0], ["W", "2r", 0, 0.5, 0.2501], ["W", "4u", 0, 0.2501, 0.3751], ["W", "4u", 0, 0.25, 0.125], ["Mo", "1c", 0, 0, 0.5], ["O", "1b", 0.5, 0, 0], ["O", "1d", 0.5, 0, 0.5], ["O", "2q", 0, 0, 0.1429], ["O", "2q", 0, 0, 0.3572], ["O", "2r", 0, 0.5, 0.1071], ["O", "2r", 0, 0.5, 0.3931], ["O", "2t", 0.5, 0.5, 0.2501], ["O", "4u", 0, 0.1779, 0.4464], ["O", "4u", 0, 0.1787, 0.0536], ["O", "4u", 0, 0.3214, 0.1965], ["O", "4u", 0, 0.3212, 0.3036], ["O", "4v", 0.5, 0.2501, 0.3752], ["O", "4v", 0.5, 0.25, 0.125]], "relaxed_in": "r²SCAN", "starting_structure": "a calculated one from the Materials Project", "slab": {"atoms": 240, "thickness_A": 18.5, "surface_cell": {"a": 3.8, "b": 51.14, "gamma": 90.0}}}, "ground_state": {"method": "r²SCAN", "program": "dft", "energy_above_hull_meV_per_atom": 53, "magnetic_order": "none"}, "notes_on_the_results": {"notes": ["As cut, the slab has an electric field inside, from a polar cut or from charge that passes between its sides, and it wasn't relaxed. Another termination of this face needn't have one. Such a field tilts a slab's levels, and makes its energy depend on its thickness. So its figures are unreliable, and none is given as a value.", "The remaining notes are on the crystal's structure and ground state.", "At its size, the gap in r²SCAN is typically 20 to 40% too narrow, by our tests, and can be under half the real one."], "on_the_method": {"known_error": "None applies, since it gives no value."}}, "run_times": {"this_property": ["The learned potential PET-OMat, first guess at the structure, which DFT may not use (48 atoms): 11 s on 4 vCPUs (Intel Xeon).", "The learned potential PET-OMat, screening and relaxations of candidate slabs, 6 runs: from 7 s (at most 128 atoms) to 20 min (at most 200 atoms, 9 faces) on 16 vCPUs (AMD EPYC), summing to 46 min.", "r²SCAN single point, 15 runs: from 30 s (96 atoms, 16 k-points, cell with vacuum) to 11 min (48 atoms, 540 k-points) on 16 vCPUs, summing to 46 min.", "r²SCAN single point (240 atoms, 30 k-points, cell with vacuum): 19 min on 32 vCPUs (Intel Xeon).", "r²SCAN relaxation in a fixed cell, 5 runs (cell with vacuum): from 51 s (96 atoms, 6 k-points, 8 steps) to 20 min (144 atoms, 20 k-points, 17 steps) on 16 vCPUs, summing to 29 min.", "r²SCAN single point with band energies, 4 runs: from 7 s (48 atoms, 30 k-points, bands at 1 k-point) to 3.4 min (144 atoms, 30 k-points, bands at 15 k-points, cell with vacuum) on 16 vCPUs (AMD EPYC), summing to 6.7 min.", "HSE06 single point with band energies (48 atoms, 18 k-points, bands at 5 k-points): 55 s on 32 vCPUs (AMD EPYC).", "HSE06 single point (96 atoms, 9 k-points, cell with vacuum): 8.2 min on 16 vCPUs (Intel Xeon).", "Together these used 47 vCPU-hours.", "These runs were for 4 cuts of its faces together."]}}